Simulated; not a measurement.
{"formula": "TiPd2CuAu", "space_group": "P2_1/m", "property": "optical response and colour of a metal", "method": {"name": "r²SCAN", "program": "dft", "known_error": "In our tests on 21 metals, its reflectance near 633 nm missed the measured one by 4 percentage points in the median, but by 19 to 28 in copper, TiN and AuAl₂, and in an earlier test by 38 in VN."}, "notes": ["The spectrum is that of independent particles, without local fields or spin–orbit coupling. The free electrons' damping isn't calculated, but taken as 0.1 eV. The transitions between bands are smeared by 0.1 eV, and their lifetimes, which would smooth peaks and dips, are left out.", "A reflectance is a flat surface's at normal incidence, and the colour is that of its mirror reflection in daylight. They and ε are means over polarisations. The film is free-standing and has that mean ε, and the sunlight is AM1.5G. The sphere is far smaller than the wavelength, and a value for a range is a mean over photon energy. The dip is the lowest clear local minimum from 390 to 750 nm, and its place is only rough.", "r²SCAN puts the filled d bands of Cu and Au too high, so any transitions from them begin too low, in a true metal by some tenths of an eV.", "The lowest plasmon is taken as the first energy at which ε₁ rises through zero with an ε₂ under 2, or under 5 if that zero is sharp. The strongest peak of energy loss can lie far higher. Over 8 eV ε₁ often grazes zero, so the plasmon can be many eV wide, and another zero could have counted. Its energy hasn't been tested against measurement."], "structure": {"cell": {"a": 6.198, "b": 3.834, "c": 6.241, "beta": 90.9}, "sites": [["Ti", "2e", 0.2302, 0.25, 0.2517], ["Pd", "2e", 0.046, 0.25, 0.8561], ["Pd", "2e", 0.8482, 0.25, 0.4514], ["Cu", "2e", 0.6517, 0.25, 0.0515], ["Au", "2e", 0.4567, 0.25, 0.6735]], "relaxed_in": "r²SCAN", "starting_structure": "a calculated one from the Alexandria database"}, "values": {"unscreened_plasma_energy_of_free_electrons_eV": 3.69, "least_unscreened_plasma_energy_over_polarisations_eV": 3.15, "polarisation_of_plasmon_and_onset": "in the direction in which the crystal conducts best", "lowest_plasmon_eV": 10.16, "interband_onset_eV": null, "reflectance_percent": {"450 nm": 60, "550 nm": 56, "633 nm": 58, "650 nm": 58}, "permittivity_at_633_nm": {"ε1": 4.5, "ε2": 29}, "dip_in_reflectance": {"wavelength_nm": 520, "reflectance_percent": 55}, "interband_ε2": {"0.5 eV": 48, "0.75 eV": 32, "1 eV": 25, "1.25 eV": 34, "1.5 eV": 33, "2 eV": 29, "3 eV": 26, "5 eV": 5.9}, "colour_CIELAB": {"L*": 80, "a*": 3, "b*": -3, "C*": 5}, "sunlight_absorbed_by_an_opaque_piece_percent": 41, "daylight_through_a_10_nm_film_percent": 16, "width_of_hyperbolic_range_eV": 0.0, "absorption_of_a_small_sphere_in_water_um2_per_um3": {"400 to 700 nm": 9.1, "700 to 1350 nm": 3.7}, "mean_interband_ε2_from_800_to_2500_nm": 33}, "ground_state": {"method": "r²SCAN", "program": "dft", "energy_above_hull_meV_per_atom": 47, "magnetic_order": "none"}, "notes_on_the_results": {"notes": ["The free electrons' plasma energy is 3.69 eV (4.2 along b, 3.6 at 34° from c and 3.1 at 35° from a). The plasmon is given for light polarised in the direction in which the crystal conducts best. That polarisation's ε₁ first rises through zero at 0.87 eV, but with an ε₂ of 30 that is too damped to count as a plasmon. The lowest zero that is sharp, or has little loss, is the plasmon at 10.16 eV.", "Up to 8 eV, the mean ε₂ of the transitions between bands has a local peak of 35 at 1.4 eV. For light polarised in the direction in which the crystal conducts best, the ε₂ of the transitions between bands is already over 1 at 0.3 eV, the lowest energy that is looked at, so no onset is given. A clear window, in which it stays under 1 just above the plasmon, is looked for only where the plasmon lies under 5 eV.", "The absorption of a small sphere of it in water has no strong, clear peak between 0.5 and 5 eV, but rises to 90 μm² per μm³ by 5 eV. The sphere's plasmon needs ε₁ near −3.5 and a small ε₂.", "From 0.60 eV to 0.87 eV, ε₁ is negative for one polarisation and positive for another, and that is the widest of several such stretches. But to count as hyperbolic it has to be larger in size than ε₂ in both, and no such range is 0.05 eV wide. Within that stretch it comes nearest at 0.78 eV, where ε is −5.6 + 33i along b and 6.4 + 34i at 35° from c."]}, "run_times": {"this_property": ["r²SCAN single point with independent-particle optics (10 atoms, 400 k-points, 200-point k-mesh for the optics, 164 bands, k·p interpolation between the k-points): 5.6 min on 4 vCPUs (Intel Xeon)."]}}